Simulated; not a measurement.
{"guest": "Ta", "face": "δ-Ni₂Si(100)", "about": "Ta in place of Ni, from the face inwards. That bears on whether it gathers at the face of a growing film of Ni2Si, or is buried in it. The face was cut from the crystal with a = 5.02, b = 3.71, c = 7.04 Å, with Ni outermost.", "method": "Plane-wave PAW DFT in VASP 6.6.1, with its usual datasets at 450 eV. rev-vdW-DF2 made the structures, from the proposals of the learned potential PET-MAD. RPBE, BEEF-vdW and r²SCAN+rVV10 are single points on those, with all lengths scaled to each one's own lattice. The face is an ideal one, in a small cell with no other defect, and energies are electronic unless they say otherwise. The slab is Ni40Si20, 11.9 Å thick with its lowest 24 atoms held, in a cell of 0.52 nm² by 25.6 Å. Its k-mesh is 3×3 for structures and 4×5 shifted for energies, which are extrapolated from a Gaussian smearing of 0.2 eV, and have a dipole correction. The slab's runs have no spin, and each state was tested for a magnet from one start in rev-vdW-DF2. As the clean slab relaxed, an atom moved by 0.44 Å from the ideal cut. Against rev-vdW-DF2's, lengths are +1.2% in RPBE, +0.7% in BEEF-vdW, -0.9% in r²SCAN+rVV10. The guest is counted from solid Ta, and the atom that it replaces from ferromagnetic solid Ni, which needn't be in equilibrium with this compound.", "search": "One Ni atom was replaced in each of 4 of its planes, which belong to 2 unlike sublattices. Energies are compared within each. At each site, PET-MAD relaxed 32 starts up to 1.5 Å off the site, and DFT the lowest one or two that stayed within 2.4 Å of it and left the other atoms on theirs. Any structure in which whole planes of the film had slid was set aside, even if lower, since these values are for the unfaulted film. The guest may be lower between the atoms, on top of the face, or where a neighbour has filled the site, none of which is sought here, and nor is any barrier.", "known_errors": ["Our check against measurements, mostly quoted ones, had only lone atoms in pure metals, with no halogen and only two on a lattice site. It added the interstitials' zero-point energies. For the deepest H's energy against the enthalpy of solution in the bulk, in 14 cases (H), rev-vdW-DF2 was off by a mean 0.11 eV (24% of their mean size), and by 21% in the changes between them, which met our mark. The first figure is 42% in RPBE, 52% in BEEF-vdW and 23% in r²SCAN+rVV10. For the face's state against the deepest, beside the enthalpy of segregation, in 15 cases (C, S, Si and H), rev-vdW-DF2 was off by a mean 0.29 eV (23% of their mean size), and by 56% in the changes between them, which missed our mark. The first figure is 25% in RPBE, 25% in BEEF-vdW and 30% in r²SCAN+rVV10. Those on a lattice site were off by 0.70 eV (50%) and 0.75 eV (79%), against measurements that we had marked beforehand as weak.", "In random samples, the differences between a case's states and tops moved by a mean 0.01 eV (1% of their mean size) and at most 0.10 eV, in 174 cases, with two more k-points each way in rev-vdW-DF2. Lone atoms' formation energies then moved by a mean 0.01 eV (1% of their mean size) and at most 0.14 eV, in 171 cases. The Bader charges' grid wasn't tested.", "Our DFT code, a second code with its own datasets, differed on the energies between states and tops by a mean 0.02 eV (1% of their mean size) and at most 0.14 eV, in 122 cases, and in r²SCAN+rVV10 by a mean 0.02 eV (1% of their mean size) and at most 0.15 eV, in 122 cases. It didn't repeat the formation energies.", "On lattice sites, a larger slab moved those differences in rev-vdW-DF2 by a mean 0.11 eV (13% of their mean size) and at most 0.53 eV, in 18 cases, and the formation energies by a mean 0.09 eV (5% of their mean size) and at most 0.59 eV, in 20 cases.", "Between the atoms, a larger slab moved those differences in rev-vdW-DF2 by a mean 0.08 eV (4% of their mean size) and at most 0.37 eV, in 9 cases, and the formation energies by a mean 0.05 eV (4% of their mean size) and at most 0.20 eV, in 9 cases.", "With three times the starts, on the same potential, 1 of 119 states and 1 of 15 tops were new or over 0.05 eV lower."], "sites": [{"site_under_the_outermost_atoms_Å": 0.0, "sublattice": "A", "the_guest_lies": "in the site", "formation_energy_eV": {"rev-vdW-DF2": 1.57, "RPBE": 1.53, "BEEF-vdW": 1.59, "r²SCAN+rVV10": 1.48, "range": "0.11 eV, 7% of their mean size", "signs": "agree"}, "energy_over_that_at_4.4_Å_eV": {"rev-vdW-DF2": 0.55, "RPBE": 0.62, "BEEF-vdW": 0.62, "r²SCAN+rVV10": 0.32, "range": "0.30 eV, 57% of their mean size", "signs": "agree"}, "in_rev-vdW-DF2": {"move_off_the_site_Å": 0.26, "height_over_the_clean_face's_outermost_atoms_Å": 0.25, "nearest_neighbours_Å": {"Si": [2.51, 2.53, 2.53], "Ni": [2.53, 2.59, 2.59, 2.67]}, "bader_charge_e": 0.88, "largest_move_of_a_film_atom_Å": 0.32, "it_and_its_neighbours_Å": "Ta 0.00 0.00 0.25; Si -2.05 -1.19 -0.58; Ni -1.72 1.06 -1.27; Si 2.08 -1.16 -0.60; Si 0.30 2.24 -0.89; Ni 0.03 -2.13 -1.23; Ni 0.56 0.19 -2.28; Ni 2.26 1.11 -0.64"}}, {"site_under_the_outermost_atoms_Å": 0.7, "sublattice": "B", "the_guest_lies": "in the site", "formation_energy_eV": {"rev-vdW-DF2": 1.48, "RPBE": 1.44, "BEEF-vdW": 1.54, "r²SCAN+rVV10": 1.46, "range": "0.10 eV, 7% of their mean size", "signs": "agree"}, "energy_over_that_at_3.8_Å_eV": {"rev-vdW-DF2": 0.08, "RPBE": 0.1, "BEEF-vdW": 0.18, "r²SCAN+rVV10": -0.06, "range": "0.24 eV, 229% of their mean size", "signs": "differ"}, "in_rev-vdW-DF2": {"move_off_the_site_Å": 0.59, "height_over_the_clean_face's_outermost_atoms_Å": -0.69, "nearest_neighbours_Å": {"Ni": [2.4, 2.49, 2.53, 2.8, 2.81], "Si": [2.54, 2.57, 2.65, 2.67]}, "bader_charge_e": 1.05, "largest_move_of_a_film_atom_Å": 1.31, "it_and_its_neighbours_Å": "Ta 0.00 0.00 -0.69; Ni 1.91 -0.53 -2.05; Ni -1.80 -0.25 -2.39; Ni -2.36 -0.51 0.06; Si -0.74 -2.06 0.60; Si 1.98 1.63 -0.49; Si 0.25 0.79 -3.21; Si -2.05 1.71 -0.67; Ni -0.11 2.62 -1.67; Ni 1.35 -2.46 -0.58"}}, {"site_under_the_outermost_atoms_Å": 3.8, "sublattice": "B", "the_guest_lies": "in the site", "formation_energy_eV": {"rev-vdW-DF2": 1.4, "RPBE": 1.34, "BEEF-vdW": 1.36, "r²SCAN+rVV10": 1.52, "range": "0.18 eV, 13% of their mean size", "signs": "agree"}, "in_rev-vdW-DF2": {"move_off_the_site_Å": 0.36, "height_over_the_clean_face's_outermost_atoms_Å": -3.43, "nearest_neighbours_Å": {"Si": [2.5, 2.53, 2.53, 2.66, 2.9], "Ni": [2.58, 2.58, 2.72, 2.73, 2.8, 2.8, 2.83, 2.83, 2.86]}, "bader_charge_e": 0.99, "largest_move_of_a_film_atom_Å": 0.56, "it_and_its_neighbours_Å": "Ta 0.00 0.00 -3.43; Si -2.19 -1.15 -3.75; Si 2.22 -1.14 -3.00; Si 0.31 2.48 -3.00; Ni 0.25 -2.30 -2.29; Ni -1.76 1.50 -2.29; Si -0.25 -0.13 -6.07; Ni 1.92 1.01 -1.80; Ni 2.27 1.19 -4.37; Ni -2.24 0.93 -4.82; Ni -0.50 -2.38 -4.82; Ni -0.01 2.05 -5.37; Ni 1.69 -1.17 -5.37; Ni -1.87 -0.98 -1.50; Si 0.00 0.00 -0.53"}}, {"site_under_the_outermost_atoms_Å": 4.4, "sublattice": "A", "the_guest_lies": "in the site", "formation_energy_eV": {"rev-vdW-DF2": 1.02, "RPBE": 0.91, "BEEF-vdW": 0.97, "r²SCAN+rVV10": 1.16, "range": "0.25 eV, 25% of their mean size", "signs": "agree"}, "in_rev-vdW-DF2": {"move_off_the_site_Å": 0.23, "height_over_the_clean_face's_outermost_atoms_Å": -4.17, "nearest_neighbours_Å": {"Si": [2.56, 2.56, 2.59, 2.67, 2.67], "Ni": [2.57, 2.57, 2.62, 2.69, 2.78, 2.79, 2.79, 2.79]}, "bader_charge_e": 1.06, "largest_move_of_a_film_atom_Å": 0.39, "it_and_its_neighbours_Å": "Ta 0.00 0.00 -4.17; Si -0.43 1.96 -5.76; Si 1.37 -1.46 -5.76; Ni -0.05 2.10 -2.68; Ni 1.70 -1.22 -2.68; Si 2.11 1.12 -3.18; Ni -2.27 -1.20 -3.66; Si -0.35 -2.31 -2.89; Si -2.11 1.02 -2.89; Ni -0.61 -0.32 -1.57; Ni 1.56 0.83 -6.31; Ni -0.68 -2.46 -5.30; Ni -2.42 0.83 -5.30; Ni -0.68 -0.36 -6.86"}}], "doubts": ["Some of these results are doubtful; see the notes after them."], "notes_on_the_results": {"doubts": ["The clean slab may be a magnet, as its test with spin gave no usable energy.", "The state at 0.0 Å may be a magnet, as its test with spin gave no usable energy.", "The state at 0.7 Å has one of the film's atoms 1.3 Å off its site, so its energy includes that rearrangement.", "The state at 3.8 Å has a whole plane of the film shifted sideways by 0.3 Å, so its energy may depend on the slab's size.", "The state at 4.4 Å may be a magnet, as its test with spin gave no usable energy."]}, "run_times": ["rev-vdW-DF2 single points on a crystal at several volumes in VASP, 3 runs (1 to 12 atoms): 356 to 1,033 s each on 16 vCPUs (AMD EPYC).", "RPBE single points on a crystal at several volumes in VASP, 3 runs (1 to 12 atoms): 25 to 621 s each on 16 vCPUs (AMD EPYC).", "BEEF-vdW single points on a crystal at several volumes in VASP, 3 runs (1 to 12 atoms): 380 to 1,097 s each on 16 vCPUs (AMD EPYC).", "r²SCAN+rVV10 single points on a crystal at several volumes in VASP, 3 runs (1 to 12 atoms): 97 to 1,146 s each on 16 vCPUs (AMD EPYC).", "a search with the learned potential PET-MAD, 5 runs (60 atoms): 59 to 83 s each on 16 vCPUs (AMD EPYC, Intel Xeon).", "rev-vdW-DF2 relaxation of a slab in VASP, with the learned potential PET-MAD choosing the steps, 6 runs (60 atoms): 512 to 1,276 s each on 16 vCPUs (AMD EPYC, Intel Xeon).", "rev-vdW-DF2 single point on a slab in VASP, with Bader's charges by critic2, 5 runs (60 atoms): 460 to 732 s each on 16 vCPUs (AMD EPYC).", "RPBE, BEEF-vdW and r²SCAN+rVV10 single points on a slab in VASP, 5 runs (60 atoms): 2,124 to 4,156 s each on 16 vCPUs (AMD EPYC, Intel Xeon).", "rev-vdW-DF2 test for spin in VASP, 5 runs (60 atoms): 4,852 to 6,841 s each on 16 vCPUs (AMD EPYC, Intel Xeon)."]}